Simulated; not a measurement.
{"formula": "Gd3NiPdAgIn3", "space_group": "P-6", "property": "relaxed structure and formation energy", "method": {"name": "r²SCAN", "program": "dft", "known_error": "On alloys and other crystals with few anions or none in our tests, it missed measured formation enthalpies by 0.05 eV per atom and volumes by 1.5% on average. Its competing phases and elements may have used any of our builds. Put on one zero, their energies agreed within 0.13 meV per atom in nine of ten, but about one magnetic run in fifty ended in another state."}, "notes": ["A learned potential took the relaxation's first steps, and DFT finished it. No distortion of lower symmetry was looked for, except any that an order of spins or orbitals brings, so the crystal may be unstable against one.", "The hull is built from a list of measured and predicted phases of these elements, in the same method. Most of those were relaxed by a learned potential and then loosely by DFT, which in a few left the potential's cell as it was.", "In our tests the cohesive energies of 22 transition metals missed by 0.4 eV per atom on average, and a compound carries its elements' errors in proportion.", "The states at the Fermi level are averaged over about 0.1 eV.", "Our list of phases has no other structure of this formula, so none was compared.", "r²SCAN can choose the wrong magnetic order in a metal."], "structure": {"cell": {"a": 7.673, "c": 3.892}, "sites": [["Gd", "3j", 0.0129, 0.4109, 0], ["Ni", "1a", 0, 0, 0], ["Pd", "1d", "1/3", "2/3", 0.5], ["Ag", "1f", "2/3", "1/3", 0.5], ["In", "3k", 0.2451, 0.2431, 0.5]], "relaxed_in": "r²SCAN", "before_relaxation": {"source": "a calculated one from the Open Quantum Materials Database", "space_group": "P-6", "cell": {"a": 7.694, "c": 3.921}, "sites": [["Gd", "3j", 0.0138, 0.4112, 0], ["Ni", "1a", 0, 0, 0], ["Pd", "1d", "1/3", "2/3", 0.5], ["Ag", "1f", "2/3", "1/3", 0.5], ["In", "3k", 0.2467, 0.2446, 0.5]]}}, "values": {"formation_energy_eV_per_atom": -0.624, "energy_above_hull_meV_per_atom": 0, "cohesive_energy_eV_per_atom": 4.06, "band_gap_eV": 0.0, "states_at_fermi_level_per_eV_per_atom": 0.68, "unenhanced_sommerfeld_coefficient_mJ_per_K2_per_mol_of_atoms": 1.59, "density_g_per_cm3": 9.11, "volume_Å3_per_atom": 22.05, "magnetic_order": "ferromagnetic", "kind_of_order_is_decided_in_this_method": true, "net_moment_μB_per_formula_unit": 22.53, "dimensions_of_bonding": 3, "is_polar": false, "nearest_neighbours_Å": {"Ni–In": 2.7, "Ag–In": 2.95, "Pd–In": 2.97, "Gd–Pd": 2.98}, "neighbours": {"Gd": "2 Pd at 2.98 Å, 2 Ag at 3.10 Å, 1 Ni at 3.10 Å and 6 In (2 at 3.30, 2 at 3.33 and 2 at 3.37 Å)", "Ni": "6 In at 2.70 Å and 3 Gd at 3.10 Å", "Pd": "3 In at 2.97 Å and 6 Gd at 2.98 Å", "Ag": "3 In at 2.95 Å and 6 Gd at 3.10 Å", "In": "2 Ni at 2.70 Å, 1 Ag at 2.95 Å, 1 Pd at 2.97 Å, 2 In at 3.24 Å and 6 Gd (2 at 3.30, 2 at 3.33 and 2 at 3.37 Å)"}, "shortest_distances_of_other_pairs_Å": {"Gd–Gd": 3.89, "Ni–Ni": 3.89, "Pd–Pd": 3.89, "Ag–Ag": 3.89}, "lowest_mixture_of_other_formulas": [{"formula": "Gd3NiPd2In3", "space_group": "P-62m", "share_of_atoms": 0.5, "formation_energy_eV_per_atom": -0.755, "structure_is_from": "OQMD"}, {"formula": "GdAgIn", "space_group": "Imm2", "share_of_atoms": 0.333, "formation_energy_eV_per_atom": -0.476, "structure_is_by_analogy": true}, {"formula": "GdNiIn", "space_group": "P-62m", "share_of_atoms": 0.167, "formation_energy_eV_per_atom": -0.509, "structure_is_by_analogy": true}], "energy_above_that_mixture_meV_per_atom": -4}, "notes_on_the_results": {"notes": ["The formation energy is relative to ferromagnetic hcp Gd, ferromagnetic fcc Ni, fcc Pd (ferromagnetic in r²SCAN, unlike the real metal; the moments lower that metal by about 10 meV per Pd atom), fcc Ag and tetragonal In."]}, "run_times": {"relaxation_and_ground_state": ["The learned potential PET-OMat, first guess at the structure, which DFT may not use (9 atoms): 10 s on 4 vCPUs (AMD EPYC).", "r²SCAN single point, 5 runs (9 atoms, spin-polarised): from 12 s (54 k-points) to 19 s (360 k-points, light settings) on 4 vCPUs (AMD EPYC), summing to 75 s.", "r²SCAN single point, 11 runs (spin-polarised): from 13 s (9 atoms, 624 k-points) to 3.2 min (18 atoms, 312 k-points) on 16 vCPUs, summing to 9.0 min.", "r²SCAN relaxation, 4 runs (spin-polarised): from 11 s (9 atoms, 250 k-points, 5 steps) to 3.4 min (18 atoms, 312 k-points, 7 steps) on 16 vCPUs (AMD EPYC), summing to 5.2 min.", "r²SCAN single point with band energies (9 atoms, 624 k-points, bands at 152 k-points, spin-polarised): 46 s on 16 vCPUs (Intel Xeon).", "Together these used 4.1 vCPU-hours."]}}